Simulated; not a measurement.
{"series": "Guests put into the same voids of amorphous Ta₂N, in which only the guest changes", "guest": "Na", "host": "amorphous Ta₂N", "what": "One extra Na atom, put in turn into each cell's roomiest void and the roomiest that lies 4.5 Å or more from that, and the lowest way that was found out of the place in which it comes to rest. That can be the site of a host atom, which it has pushed away. These are single hops, often uphill or with neighbours moving too, and not a path across the film.", "method": "Plane-wave PAW DFT in our DFT code, in neutral cells at the host's own lattice, with a Gaussian smearing of 0.1 eV and no vibrational terms. r²SCAN relaxed the atoms to about 0.025 eV/Å, and ran climbing-image elastic bands to 0.06, at the one k-point (¼, ¼, ¼) and without the program's default test that a top has only one unstable direction. Its energies are single points with a search for lower electronic states, on a shifted 2×2×2 mesh, with a smooth cutoff centred on 510 eV, and are extrapolated to no smearing. PBEsol and RPBE have the same structures, scaled to the host's volume in that functional, with no relaxation or search of their own, so a very low barrier can come out negative. They start from r²SCAN's state, or for a foreign guest from V to Ni afresh, with a moment on it.", "search": "The learned potential PET-MAD-S 1.6 let the guest fall, up to six times, to any lower state that it found within 2 Å or behind a barrier under 0.3 eV. It then pulled it in up to 16 directions until it rested in a well 2 Å or more away, and relaxed up to six of those paths. r²SCAN ran up to four of the lowest. From r²SCAN's start, another learned potential then made bands to up to 32 points around the guest, and r²SCAN ran up to three of the lowest. Where r²SCAN met a lower start, both searches proposed again from there, for up to six rounds in all. r²SCAN's lowest band from the last start that moves the guest 1.8 Å or more is given, with any that ends in a well preferred. In 2 of the voids a like guest's result pointed to a much lower path or site, so its path, or its whole structure with this guest in its place, was tried too, with more rounds from any lower start. ", "definitions": "The solution energy is the cell's with the guest, less the host's and that of an atom of the guest's element. Where the host relaxed to a lower state once the guest was taken out, that state is the reference (host_settled_by_eV). The barrier is the path's top over its start, and the top over the element is the sum of those two. Any settling of the glass along the path counts in its top and end. Where the guest's resting place includes the chief moves of a still lower state, which the same cell reached once a guest was taken out in another run, that one is the reference (host_settled_in_another_run_by_eV). An element's reference is its crystal, relaxed in each functional: body-centred cubic Na. A rate is (kT/h) exp(−barrier/kT), with that prefactor assumed, for a guest that is already at the start. It ignores the hop back, and so is no rate of diffusion. Neighbours lie within 0.45 Å of the sum of the two covalent radii. Charges and volumes are Bader's, and are null where the program warned of unstable basins at or beside the guest, and for Be, whose charges proved erratic. Moments are Hirshfeld's, and in a host that is otherwise no magnet a small one on the cell alone may be an artefact. atoms_near lists those within 3.6 Å of the guest, by their x, y and z from it in Å. band is at the one k-point, and gives each image's distance of the guest from its start in Å, and its energy in eV. Of the other bands, an unfinished one was usually stopped as too high, so its top is no saddle, and one to no well ends under 0.05 eV below its top. band's_warnings are the program's own codes. estimated_change_at_a_relaxed_volume_eV comes from the pressures and the bulk modulus, and isn't included in any value.", "lab_check": "This missed its check. It rests on three loose measurements of Cu's activation energy, with a mark of 25% on average. The last probably includes the energy of solution, and our mean top over the element is 58% under it. We found no value that we could use for amorphous Ta–N, Ta–Si–N, Ti–Si–N, W–N or a carbide. In 32 scored cases in metallic glasses the same barrier was on average 53% off, and too low in all. So these single hops' barriers and rates shouldn't be taken for those of long-range diffusion. No solution energy was checked.", "known_errors": "Sites differ, so in nitrides and carbides a case's mean solution energy has a standard error of about 0.24 eV (34% of its typical size), and its mean barrier one of 0.23 eV (18%). In other hosts those are 0.16 eV (26%) and 0.18 eV (16%). A missed path leaves a barrier too high, and a missed site leaves a solution energy too high and usually its barrier too low. A settling of the glass that no run exposed counts as binding, and leaves a solution energy too low. The later rounds of the search lowered the first round's top by over 0.1 eV in 161 of 791 voids. In 5% of hops the motion across the top is chiefly the host's, so the barrier of the guest's own step may differ. In 15 cases, a search twice as hard from another seed moved 90 solution energies by a mean of 0.24 eV (31% of their mean size): 22 down and 14 up by over 0.1 eV, and at worst by 2.0. It moved 88 barriers by a mean of 0.29 eV (22% of their mean size): 22 down and 24 up by over 0.1 eV, and at worst by 2.5. It moved those 15 cases' mean barriers by a mean of 0.16 eV (12% of their mean size). Going from the one k-point to the mesh moved 1309 barriers of voids and vacancies by a mean of 0.05 eV (5% of their mean size), and a 3×3×3 mesh then moved 16 voids' barriers by a mean of 0.02 eV (1% of their mean size). VASP's r²SCAN, on the same structures, differed from 23 barriers by a mean of 0.005 eV (0.5% of their mean size). The test of a top's order left 13 voids' barriers unchanged, 12 of them in metallic glasses. Three more, in trial cells of nitrides, gave no comparison, as the repeat found a lower start. No larger cell was tried.", "the_host": {"cells": "3 periodic cells with no surface, chosen from four or five for a low energy and no strong Bragg peak, though so small a cell can be partly ordered or demixed. Learned potentials quenched them from the melt (NEP89, under 1 GPa, at about 600 K/ps; PET-MAD-S 1.6 at about 3000 K/ps), with springs to keep hot anions from pairing. The learned PET-MAD-S 1.6 annealed each briefly and kept whichever of 460 or more local disturbances, swaps of unlike atoms among them, lowered it, and r²SCAN relaxed it to about zero stress. Such a glass can still settle further, and a deposited film can be more porous, less pure or crystalline.", "atoms_in_a_cell": {"N": 36, "Ta": 72}, "in_r²SCAN_without_spin": {"density_g_cm3": 14.87, "one_cell's_rough_bulk_modulus_GPa": 240, "states_at_the_Fermi_level_per_eV_and_atom": 0.42, "mean_Bader_charges_e": {"N": -1.76, "Ta": 0.88}}}, "over_the_voids": {"solution_energy_eV": {"count": 6, "mean": {"r²SCAN": 1.62, "PBEsol": 1.8, "RPBE": 1.77}, "r²SCAN's_range": [0.54, 2.84], "r²SCAN's_standard_error": 0.41, "methods'_agreement_beyond_0.05_eV": {"on_each_member's_sign": {"agree": 6, "disagree": 0}, "on_each_pair's_order": {"agree": 14, "disagree": 1}}}, "barrier_eV": {"count": 6, "mean": {"r²SCAN": 2.33, "PBEsol": 2.27, "RPBE": 2.18}, "r²SCAN's_range": [1.54, 4.81], "r²SCAN's_standard_error": 0.52, "methods'_agreement_beyond_0.05_eV": {"on_each_member's_sign": {"agree": 6, "disagree": 0}, "on_each_pair's_order": {"agree": 11, "disagree": 2, "too_close_to_tell": 2}}}, "top_over_the_element_eV": {"count": 6, "mean": {"r²SCAN": 3.95, "PBEsol": 4.07, "RPBE": 3.95}, "r²SCAN's_range": [2.67, 6.08], "r²SCAN's_standard_error": 0.52, "methods'_agreement_beyond_0.05_eV": {"on_each_member's_sign": {"agree": 6, "disagree": 0}, "on_each_pair's_order": {"agree": 14, "disagree": 1}}}}, "voids": [{"cell": 1, "solution_energy_eV": {"PBEsol": 0.92, "RPBE": 0.75}, "barrier_eV": {"r²SCAN": 2.06, "PBEsol": 1.85, "RPBE": 2.17}, "top_over_the_element_eV": {"r²SCAN": 2.67, "PBEsol": 2.77, "RPBE": 2.92}, "end_over_start_eV": {"r²SCAN": 1.68, "PBEsol": 1.52, "RPBE": 1.75}, "log10_of_the_hop's_rate_per_s": {"100 °C": {"r²SCAN": -15.0, "PBEsol": -12.1, "RPBE": -16.4, "spread": 4.3}, "400 °C": {"r²SCAN": -2.3, "PBEsol": -0.7, "RPBE": -3.1, "spread": 2.4}}, "in_r²SCAN": {"start's_distance_from_the_void_Å": 0.9, "at_the_start": {"neighbours": {"N": {"count": 4, "shortest_Å": 2.15, "mean_Å": 2.45}, "Ta": {"count": 10, "shortest_Å": 2.64, "mean_Å": 3.11}}, "charge_e": 0.79, "volume_Å³": 7.0, "moment_μB": 0.0, "atoms_near": "N 0.29 0.00 -2.13; N -0.78 2.30 0.58; N -2.40 0.26 -0.67; N -1.41 -1.38 1.74; Ta -1.43 1.04 1.96; Ta 0.42 -2.02 -1.99; N 1.72 2.27 -0.52; Ta 2.46 0.49 -1.46; N 2.90 -0.15 0.45; Ta 2.10 1.65 1.55; Ta -0.44 -3.06 0.64; Ta 0.17 -0.91 3.02; Ta -2.07 2.26 -1.00; Ta -2.88 -1.48 0.25; Ta 2.48 -2.29 0.04; Ta -1.97 -0.49 -2.72"}, "host_atoms_displaced_over_1_Å_at_the_start": {"N": 2}, "rise_in_the_cell's_pressure_on_insertion_GPa": 2.13, "estimated_change_at_a_relaxed_volume_eV": {"solution_energy": -0.09, "barrier": -0.06}, "at_the_top": {"neighbours": {"N": {"count": 3, "shortest_Å": 2.28, "mean_Å": 2.4}, "Ta": {"count": 9, "shortest_Å": 2.55, "mean_Å": 3.1}}, "charge_e": 0.77, "volume_Å³": 7.3, "moment_μB": 0.0, "atoms_near": "N 2.09 -0.19 0.89; N -1.79 0.15 -1.55; N 0.40 2.48 0.43; Ta -1.07 2.05 -1.08; Ta 0.72 -2.49 0.49; Ta -1.61 -1.85 -1.56; Ta -0.40 1.84 2.22; Ta 1.32 -0.43 2.78; Ta 2.87 -0.81 -0.95; Ta 2.50 1.84 0.70; N -2.20 2.34 0.92"}, "moving_most_across_the_top": "the guest", "at_the_end": {"neighbours": {"N": {"count": 2, "shortest_Å": 2.5, "mean_Å": 2.59}, "Ta": {"count": 10, "shortest_Å": 2.56, "mean_Å": 3.03}}, "charge_e": 0.73, "volume_Å³": 7.2, "moment_μB": 0.0}, "jump_Å": 3.25, "neighbours_left_behind": 10, "other_atoms_that_moved_over_1_Å": ["Ta 2.1", "N 1.0"], "band": [[0.0, 0.0], [0.3, 0.15], [0.5, 0.65], [0.6, 1.2], [1.0, 1.48], [2.0, 1.95], [3.2, 1.63]], "other_bands'_tops_eV": ["2.07", "2.86", "4.51", "4.42 (unfinished)"], "proposed_paths_that_gave_no_band": 1, "moved_with_spin": false, "rise_in_the_cell's_pressure_from_start_to_top_GPa": 0.62}}, {"cell": 1, "solution_energy_eV": {"r²SCAN": 1.69, "PBEsol": 1.71, "RPBE": 1.92}, "barrier_eV": {"r²SCAN": 1.54, "PBEsol": 1.72, "RPBE": 1.42}, "top_over_the_element_eV": {"r²SCAN": 3.23, "PBEsol": 3.44, "RPBE": 3.35}, "end_over_start_eV": {"r²SCAN": 0.72, "PBEsol": 0.9, "RPBE": 0.62}, "log10_of_the_hop's_rate_per_s": {"100 °C": {"r²SCAN": -7.9, "PBEsol": -10.4, "RPBE": -6.3, "spread": 4.1}, "400 °C": {"r²SCAN": 1.6, "PBEsol": 0.2, "RPBE": 2.5, "spread": 2.3}}, "in_r²SCAN": {"start's_distance_from_the_void_Å": 0.2, "at_the_start": {"neighbours": {"N": {"count": 3, "shortest_Å": 2.14, "mean_Å": 2.25}, "Ta": {"count": 11, "shortest_Å": 2.68, "mean_Å": 3.06}}, "charge_e": 0.75, "volume_Å³": 6.5, "moment_μB": 0.0, "atoms_near": "N -0.18 1.28 -1.71; N -0.78 -0.79 1.95; N -1.28 -1.28 -1.52; Ta -2.28 -1.38 0.25; Ta 1.55 -1.80 1.28; Ta -0.88 2.62 -0.32; Ta 0.66 0.62 2.66; Ta 2.06 1.34 -1.46; Ta 0.06 -0.41 -2.89; Ta -2.42 0.51 -2.05; Ta -0.13 -3.04 -1.20; Ta 2.63 -1.68 -1.23; N 3.01 1.53 0.41; Ta 1.47 2.95 1.02; N 2.49 -0.33 2.44; Ta -2.37 0.51 2.62"}, "host_atoms_displaced_over_1_Å_at_the_start": {}, "rise_in_the_cell's_pressure_on_insertion_GPa": 1.56, "estimated_change_at_a_relaxed_volume_eV": {"solution_energy": -0.05, "barrier": -0.13}, "at_the_top": {"neighbours": {"N": {"count": 3, "shortest_Å": 2.26, "mean_Å": 2.29}, "Ta": {"count": 11, "shortest_Å": 2.59, "mean_Å": 3.09}}, "charge_e": 0.76, "volume_Å³": 6.6, "moment_μB": 0.0, "atoms_near": "N -0.92 -0.62 1.97; N -0.20 1.46 -1.75; N -1.28 -1.06 -1.59; Ta -2.31 -1.17 0.15; Ta 2.56 -0.36 0.85; Ta 0.68 0.73 2.66; Ta 1.93 1.56 -1.53; Ta -0.90 2.78 -0.35; Ta 0.05 -0.21 -2.99; Ta -0.19 -2.87 -1.32; Ta -2.40 0.75 -2.11; Ta 2.67 -1.52 -1.47; Ta 1.50 2.99 1.05; N 3.12 1.58 0.38; Ta -2.36 0.71 2.59"}, "moving_most_across_the_top": "Ta, 2.7 Å from the guest", "at_the_end": {"neighbours": {"N": {"count": 2, "shortest_Å": 2.29, "mean_Å": 2.4}, "Ta": {"count": 10, "shortest_Å": 2.73, "mean_Å": 3.05}}, "charge_e": 0.73, "volume_Å³": 7.2, "moment_μB": 0.0}, "jump_Å": 2.25, "neighbours_left_behind": 8, "other_atoms_that_moved_over_1_Å": ["Ta 2.3"], "band": [[0.0, 0.0], [0.1, 0.35], [0.1, 1.19], [0.2, 1.49], [0.4, 1.09], [0.4, 0.3], [1.2, 0.52], [1.9, 0.58], [2.0, 0.96], [2.1, 0.65], [2.2, 0.6]], "band's_warnings": ["neb_end_point"], "other_bands'_tops_eV": ["1.89", "2.05", "2.10 (unfinished)", "2.10 (unfinished)", "3.60 (unfinished)"], "proposed_paths_that_gave_no_band": 1, "moved_with_spin": false, "rise_in_the_cell's_pressure_from_start_to_top_GPa": 1.4}}, {"cell": 2, "solution_energy_eV": {"r²SCAN": 2.84, "PBEsol": 3.17, "RPBE": 2.89}, "barrier_eV": {"r²SCAN": 1.58, "PBEsol": 1.42, "RPBE": 1.42}, "top_over_the_element_eV": {"r²SCAN": 4.42, "PBEsol": 4.59, "RPBE": 4.31}, "end_over_start_eV": {"r²SCAN": 1.25, "PBEsol": 1.1, "RPBE": 1.07}, "log10_of_the_hop's_rate_per_s": {"100 °C": {"r²SCAN": -8.5, "PBEsol": -6.3, "RPBE": -6.2, "spread": 2.3}, "400 °C": {"r²SCAN": 1.3, "PBEsol": 2.5, "RPBE": 2.5, "spread": 1.2}}, "in_r²SCAN": {"start's_distance_from_the_void_Å": 3.4, "at_the_start": {"neighbours": {"N": {"count": 4, "shortest_Å": 2.08, "mean_Å": 2.24}, "Ta": {"count": 9, "shortest_Å": 2.56, "mean_Å": 3.01}}, "charge_e": 0.78, "volume_Å³": 6.2, "moment_μB": 0.0, "atoms_near": "N 1.76 -1.06 -0.32; N -1.59 0.93 -1.28; N 1.07 0.23 1.98; N -1.25 -1.94 -0.46; Ta 2.23 1.12 0.58; Ta -2.02 -1.08 1.32; Ta -0.99 -0.68 -2.37; Ta -1.94 1.80 0.47; N 1.72 2.03 -1.22; Ta 2.00 -1.88 1.57; Ta 0.97 -2.78 -1.22; Ta 0.35 3.22 -0.12; N -1.73 0.90 2.59; Ta -0.16 -0.66 3.35; Ta 0.20 2.16 2.73; N 0.23 0.53 -3.51"}, "host_atoms_displaced_over_1_Å_at_the_start": {}, "rise_in_the_cell's_pressure_on_insertion_GPa": 3.37, "estimated_change_at_a_relaxed_volume_eV": {"solution_energy": -0.22, "barrier": -0.07}, "at_the_top": {"neighbours": {"N": {"count": 4, "shortest_Å": 2.26, "mean_Å": 2.44}, "Ta": {"count": 11, "shortest_Å": 2.48, "mean_Å": 3.24}}, "charge_e": 0.79, "volume_Å³": 7.0, "moment_μB": 0.0}, "moving_most_across_the_top": "the guest", "at_the_end": {"neighbours": {"N": {"count": 3, "shortest_Å": 2.41, "mean_Å": 2.49}, "Ta": {"count": 11, "shortest_Å": 2.56, "mean_Å": 3.14}}, "charge_e": 0.74, "volume_Å³": 7.0, "moment_μB": 0.0}, "jump_Å": 2.36, "neighbours_left_behind": 7, "other_atoms_that_moved_over_1_Å": ["Ta 2.2"], "band": [[0.0, 0.0], [0.1, 0.19], [0.1, 0.61], [0.1, 0.97], [0.2, 0.9], [0.5, 1.13], [1.0, 1.49], [1.5, 1.65], [2.0, 1.45], [2.4, 1.32]], "other_bands'_tops_eV": ["1.85", "3.82 (unfinished)"], "moved_with_spin": false, "rise_in_the_cell's_pressure_from_start_to_top_GPa": 0.48}}, {"cell": 2, "took_the_site_of_a_host_atom": "N", "solution_energy_eV": {"r²SCAN": 1.28, "PBEsol": 1.45, "RPBE": 1.47}, "barrier_eV": {"r²SCAN": 4.81, "PBEsol": 4.87, "RPBE": 4.56}, "top_over_the_element_eV": {"r²SCAN": 6.08, "PBEsol": 6.32, "RPBE": 6.03}, "end_over_start_eV": {"r²SCAN": 2.45, "PBEsol": 2.2, "RPBE": 2.34}, "log10_of_the_hop's_rate_per_s": {"100 °C": {"r²SCAN": -52.0, "PBEsol": -52.9, "RPBE": -48.7, "spread": 4.2}, "400 °C": {"r²SCAN": -22.8, "PBEsol": -23.3, "RPBE": -21.0, "spread": 2.3}}, "in_r²SCAN": {"start's_distance_from_the_void_Å": 1.4, "at_the_start": {"neighbours": {"N": {"count": 4, "shortest_Å": 2.27, "mean_Å": 2.48}, "Ta": {"count": 11, "shortest_Å": 2.68, "mean_Å": 3.17}}, "charge_e": 0.78, "volume_Å³": 7.1, "moment_μB": 0.0, "atoms_near": "N -0.17 1.95 -1.15; N -2.33 -0.89 0.11; N -0.83 -0.13 2.37; N -0.16 -2.54 -0.69; Ta -1.16 -2.03 1.31; Ta -0.11 0.58 -2.66; N 2.32 1.41 0.99; Ta 1.25 -0.18 2.61; N -2.49 1.65 -0.28; Ta 3.01 -0.21 -0.03; Ta 1.95 2.05 -1.12; Ta -1.01 2.87 0.59; Ta -2.65 0.65 1.58; N 2.36 -1.62 -1.46; Ta -2.00 -2.07 -1.56; Ta 1.76 -3.08 -0.09"}, "host_atoms_displaced_over_1_Å_at_the_start": {"N": 1}, "rise_in_the_cell's_pressure_on_insertion_GPa": 2.89, "estimated_change_at_a_relaxed_volume_eV": {"solution_energy": -0.17, "barrier": -0.24}, "at_the_top": {"neighbours": {"N": {"count": 3, "shortest_Å": 2.01, "mean_Å": 2.36}, "Ta": {"count": 9, "shortest_Å": 2.42, "mean_Å": 3.07}}, "charge_e": 0.71, "volume_Å³": 6.6, "moment_μB": 0.0, "atoms_near": "N -0.77 -1.84 0.24; Ta -0.94 1.56 -1.59; N -0.33 2.34 0.59; Ta 1.48 -1.95 0.55; Ta 1.83 1.81 0.05; N 2.44 0.07 -1.00; Ta 0.27 0.99 2.48; Ta -2.56 -0.91 -0.56; N -0.06 0.48 -3.13; N 1.03 2.48 -1.79; N -2.39 0.16 -2.32; N -1.20 -0.66 3.22"}, "moving_most_across_the_top": "the guest", "at_the_end": {"neighbours": {"N": {"count": 3, "shortest_Å": 2.29, "mean_Å": 2.38}, "Ta": {"count": 12, "shortest_Å": 2.48, "mean_Å": 3.1}}, "charge_e": 0.75, "volume_Å³": 6.5, "moment_μB": 0.0}, "jump_Å": 4.12, "neighbours_left_behind": 11, "other_atoms_that_moved_over_1_Å": ["Ta 1.9", "N 1.1"], "band": [[0.0, 0.0], [0.4, 0.63], [1.1, 2.18], [1.8, 3.85], [2.5, 4.75], [3.1, 4.09], [3.6, 3.01], [4.0, 2.54], [4.1, 2.49], [4.1, 2.65], [4.1, 2.37]], "other_bands'_tops_eV": ["4.75", "4.94", "5.24 (unfinished)"], "moved_with_spin": false, "rise_in_the_cell's_pressure_from_start_to_top_GPa": 1.62}}, {"cell": 3, "doubts": ["Some of these results are doubtful; see the notes after them."], "solution_energy_eV": {"r²SCAN": 0.54, "PBEsol": 0.56, "RPBE": 0.87}, "barrier_eV": {"r²SCAN": 2.44, "PBEsol": 2.29, "RPBE": 1.99}, "top_over_the_element_eV": {"r²SCAN": 2.98, "PBEsol": 2.85, "RPBE": 2.86}, "end_over_start_eV": {"r²SCAN": 1.8, "PBEsol": 1.8, "RPBE": 1.5}, "log10_of_the_hop's_rate_per_s": {"100 °C": {"r²SCAN": -20.1, "PBEsol": -18.0, "RPBE": -13.9, "spread": 6.2}, "400 °C": {"r²SCAN": -5.1, "PBEsol": -4.0, "RPBE": -1.7, "spread": 3.4}}, "host_settled_by_eV": {"r²SCAN": 1.31}, "in_r²SCAN": {"start's_distance_from_the_void_Å": 0.2, "at_the_start": {"neighbours": {"N": {"count": 3, "shortest_Å": 2.16, "mean_Å": 2.2}, "Ta": {"count": 11, "shortest_Å": 2.72, "mean_Å": 3.04}}, "charge_e": 0.76, "volume_Å³": 6.3, "moment_μB": 0.0, "atoms_near": "N 1.62 -0.97 1.06; N -1.49 1.32 -0.88; N 1.49 1.32 -1.05; Ta -1.41 2.08 1.03; Ta -0.75 -2.41 -1.21; Ta 2.83 0.41 0.16; Ta 0.45 0.00 2.89; Ta -1.80 -0.06 -2.37; Ta 1.27 -0.21 -2.72; N 0.43 2.25 1.96; Ta 0.26 -2.48 1.69; Ta -2.49 -1.41 1.03; Ta 0.00 2.30 -2.03; Ta 2.29 -2.43 -0.51; N -3.09 0.63 1.22; N 1.11 -2.43 -2.25"}, "host_atoms_displaced_over_1_Å_at_the_start": {"N": 1}, "rise_in_the_cell's_pressure_on_insertion_GPa": 1.15, "estimated_change_at_a_relaxed_volume_eV": {"solution_energy": -0.05, "barrier": -0.12}, "at_the_top": {"neighbours": {"N": {"count": 3, "shortest_Å": 2.23, "mean_Å": 2.5}, "Ta": {"count": 11, "shortest_Å": 2.71, "mean_Å": 3.2}}, "charge_e": 0.78, "volume_Å³": 7.5, "moment_μB": 0.0, "atoms_near": "N -1.47 1.49 0.75; N 0.29 2.00 -1.41; Ta 1.02 -1.66 -1.88; N -2.66 -0.79 -0.47; Ta -2.47 -0.30 1.44; N -0.78 -2.51 -1.21; Ta 0.41 2.85 0.43; Ta 2.03 -1.74 1.19; N 0.17 -2.48 1.76; Ta 0.00 0.74 -3.01; Ta -0.79 1.38 2.76; N 3.22 -0.21 0.43; Ta 2.25 0.80 2.28; Ta -2.10 -1.19 -2.33; Ta -3.01 1.32 -0.97"}, "moving_most_across_the_top": "Ta, 2.9 Å from the guest", "at_the_end": {"neighbours": {"N": {"count": 4, "shortest_Å": 2.25, "mean_Å": 2.53}, "Ta": {"count": 11, "shortest_Å": 2.77, "mean_Å": 3.2}}, "charge_e": 0.79, "volume_Å³": 7.4, "moment_μB": 0.0}, "jump_Å": 2.37, "neighbours_left_behind": 7, "other_atoms_that_moved_over_1_Å": ["Ta 2.4"], "band": [[0.0, 0.0], [0.3, 0.54], [0.7, 1.32], [1.1, 1.67], [1.6, 1.8], [1.9, 2.05], [2.0, 2.45], [2.2, 1.96], [2.4, 1.83]], "other_bands'_tops_eV": ["4.61 (unfinished)", "6.11 (unfinished)"], "moved_with_spin": false, "rise_in_the_cell's_pressure_from_start_to_top_GPa": 1.31}, "notes_on_the_results": {"doubts": ["The host settled by 1.3 eV around this guest, so its cell is no longer quite the one that other guests met."]}}, {"cell": 3, "took_the_site_of_a_host_atom": "Ta", "doubts": ["Some of these results are doubtful; see the notes after them."], "solution_energy_eV": {"r²SCAN": 2.76, "PBEsol": 3.0, "RPBE": 2.71}, "barrier_eV": {"r²SCAN": 1.54, "PBEsol": 1.46, "RPBE": 1.55}, "top_over_the_element_eV": {"r²SCAN": 4.31, "PBEsol": 4.47, "RPBE": 4.26}, "end_over_start_eV": {"r²SCAN": 0.64, "PBEsol": 0.49, "RPBE": 0.87}, "log10_of_the_hop's_rate_per_s": {"100 °C": {"r²SCAN": -7.9, "PBEsol": -6.9, "RPBE": -8.1, "spread": 1.2}, "400 °C": {"r²SCAN": 1.6, "PBEsol": 2.2, "RPBE": 1.5, "spread": 0.7}}, "host_settled_in_another_run_by_eV": {"r²SCAN": 1.21}, "in_r²SCAN": {"start's_distance_from_the_void_Å": 2.1, "at_the_start": {"neighbours": {"N": {"count": 4, "shortest_Å": 2.2, "mean_Å": 2.3}, "Ta": {"count": 11, "shortest_Å": 2.9, "mean_Å": 3.23}}, "charge_e": 0.81, "volume_Å³": 7.0, "moment_μB": 0.0, "atoms_near": "N -1.60 -0.57 -1.41; N -0.38 2.17 -0.65; N 1.08 -2.04 -0.37; N 0.00 1.05 2.10; Ta -0.67 -2.44 -1.40; Ta 1.96 0.38 2.11; Ta 0.88 2.72 1.02; N -2.45 -0.14 1.81; Ta -1.89 1.53 -1.85; Ta 2.77 1.11 -0.70; Ta -0.82 -0.87 2.90; Ta -2.57 -1.92 0.63; Ta 0.39 -2.97 1.34; Ta 3.04 -1.43 0.11; N 1.93 1.18 -2.55"}, "host_atoms_displaced_over_1_Å_at_the_start": {"N": 1, "Ta": 2}, "rise_in_the_cell's_pressure_on_insertion_GPa": 3.43, "estimated_change_at_a_relaxed_volume_eV": {"solution_energy": -0.24, "barrier": 0.05}, "at_the_top": {"neighbours": {"N": {"count": 4, "shortest_Å": 2.09, "mean_Å": 2.25}, "Ta": {"count": 12, "shortest_Å": 2.69, "mean_Å": 3.2}}, "charge_e": 0.8, "volume_Å³": 6.5, "moment_μB": 0.0, "atoms_near": "N -0.91 -0.81 -1.70; N 0.69 0.76 1.90; N 0.87 1.94 -0.93; N -1.76 -0.48 1.62; Ta 2.32 -0.32 1.32; Ta -1.19 1.32 -2.18; N 1.86 -2.09 -0.44; Ta -1.88 -2.25 0.44; Ta -0.14 -1.22 2.80; Ta 0.10 -2.64 -1.55; Ta -1.24 1.59 2.32; Ta 1.45 2.55 1.05; Ta 3.03 0.97 -0.97; Ta -3.34 0.58 0.71; Ta -0.68 3.44 -0.38; Ta 1.12 -3.16 1.18"}, "moving_most_across_the_top": "Ta, 2.7 Å from the guest", "at_the_end": {"neighbours": {"N": {"count": 4, "shortest_Å": 2.19, "mean_Å": 2.31}, "Ta": {"count": 10, "shortest_Å": 2.58, "mean_Å": 2.98}}, "charge_e": 0.75, "volume_Å³": 6.2, "moment_μB": 0.0}, "jump_Å": 2.17, "neighbours_left_behind": 7, "other_atoms_that_moved_over_1_Å": ["Ta 2.6", "Ta 1.2"], "band": [[0.0, 0.0], [0.1, 0.19], [0.2, 0.27], [0.5, 0.56], [0.8], [1.2, 1.08], [1.4, 1.12], [1.5, 0.93], [1.9, 1.19], [2.1, 0.73], [2.2, 0.61]], "other_bands'_tops_eV": ["4.66 (unfinished)", "5.17 (unfinished)"], "moved_with_spin": false, "rise_in_the_cell's_pressure_from_start_to_top_GPa": -0.41}, "notes_on_the_results": {"doubts": ["The guest was still finding lower places when its search ended, so fewer ways out of the last were tried."]}}], "run_times": ["a search for paths on the learned potential PET-MAD-S 1.6 (109 atoms): 5,605 s on 16 vCPUs (AMD EPYC).", "r²SCAN relaxations and elastic bands in our DFT code, for a guest in a void, 16 runs (109 atoms): 23 to 111 s each on one H200.", "searches for saddles and their ends with a learned potential, and not DFT, 9 runs (109 atoms): 22 to 91 s each on one shared H100.", "r²SCAN relaxations and elastic bands in our DFT code, for a guest in a void, 4 runs (109 atoms): 42 to 62 s each on one H100.", "searches for lower electronic states, and single points in r²SCAN, PBEsol and RPBE, in our DFT code, 3 runs (108 to 109 atoms): 56 to 147 s each on one H100.", "searches for lower electronic states, and single points in r²SCAN, PBEsol and RPBE, in our DFT code, 7 runs (108 to 109 atoms): 52 to 157 s each on one H200.", "a search for paths on the learned potential PET-MAD-S 1.6 (109 atoms): 2,584 s on 4 vCPUs (AMD EPYC).", "r²SCAN relaxation of an element's crystal in our DFT code (1 atoms): 8 s on 8 vCPUs (AMD EPYC).", "PBEsol relaxation of an element's crystal in our DFT code (1 atoms): 6 s on 8 vCPUs (AMD EPYC).", "RPBE relaxation of an element's crystal in our DFT code (1 atoms): 7 s on 8 vCPUs (AMD EPYC)."]}